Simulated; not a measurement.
{"formula": "SrSn2Se4", "space_group": "Fdd2", "property": "the band gap as a Kohn–Sham gap plus an explicit derivative discontinuity", "method": {"name": "the GLLB-SC potential, starting from the crystal as relaxed in r²SCAN+rVV10", "program": "GPAW 26.7.0", "run_in": "GLLB-SC", "in_general": "Kuisma and colleagues' potential (2010) models exact exchange, and jumps when an electron is added. It runs self-consistently on the ground state's structure, in any antiferromagnetic order, without spin–orbit coupling. Against measured gaps (Tran and Blaha's list, 2017), at measured cells, ours err by 0.35 eV without bias for 29 common s–p semiconductors. They average 0.8 eV too high for 19 wide-gap insulators, and 0.9 too low for four copper(I) compounds. GPAW gives the levels and the discontinuity, and our own scripts find the band edges. Any check in JDFTx uses pseudopotentials from an atomic solver of our own, since it can't read GPAW's files."}, "structure": {"cell": {"a": 21.085, "b": 21.079, "c": 15.098}, "sites": [["Sr", "8a", 0, 0, 0], ["Sr", "8a", 0, 0, 0.4777], ["Sr", "16b", 0.0031, 0.2465, 0.9911], ["Sn", "16b", 0.0575, 0.1259, 0.1938], ["Sn", "16b", 0.0856, 0.3764, 0.2714], ["Sn", "16b", 0.1064, 0.3744, 0.7759], ["Sn", "16b", 0.1126, 0.1247, 0.7525], ["Se", "16b", 0.0376, 0.3744, 0.5915], ["Se", "16b", 0.0249, 0.1221, 0.8676], ["Se", "16b", 0.0147, 0.1274, 0.3503], ["Se", "16b", 0.0299, 0.3763, 0.0771], ["Se", "16b", 0.1099, 0.2228, 0.6539], ["Se", "16b", 0.1101, 0.028, 0.6511], ["Se", "16b", 0.1191, 0.2224, 0.1422], ["Se", "16b", 0.1191, 0.0288, 0.1432]], "relaxed_in": "r²SCAN+rVV10", "starting_structure": "a measured one from the Crystallography Open Database"}, "values": {"band_gap_in_GLLB-SC_in_eV": 2.18, "excess_of_the_least_direct_gap_over_the_band_gap_in_GLLB-SC_in_eV": 0.02}, "notes_on_the_results": {"notes": ["Band gap in GLLB-SC, by GPAW, on the structure that r²SCAN+rVV10 gave: 2.18 eV, indirect, from a point near k = (0.17, 0, 0.25) to a point near k = (0, 0, 0.39). At their nearest, the two edges' k-points lie 0.08 Å⁻¹ apart. The least direct gap is 2.20 eV, at a point near k = (0, 0, 0.33). Here k is in the reciprocal axes of the conventional cell.", "The Kohn–Sham levels lie 1.53 eV apart, and the derivative discontinuity raises the empty ones by 0.65 eV.", "Band gap in r²SCAN+rVV10 itself, by our DFT code in the ground state: 1.50 eV, indirect, from a point near k = (0.28, 0, 0.32) to a point near k = (0, 0, 0.39)."]}, "run_times": {"this_calculation": ["GPAW, GLLB-SC ground state and band-edge search (56 atoms, 2×2×2 k-mesh): 7.0 h on 32 vCPUs (Intel Xeon)."]}}